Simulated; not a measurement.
{"step": "MoH2(EtCp)2* + H* → MoH(EtCp)2* + H2*", "abbreviations": {"EtCp": "ethylcyclopentadienyl, C7H9"}, "face": "Mo(110)", "about": "Part of a network of reactions for the thermal atomic layer deposition of Mo on itself. The slab was cut from the crystal at rev-vdW-DF2's lattice (a = 3.149 Å), and is 6.7 Å thick, with its lowest 50% of atoms held. In rev-vdW-DF2's tests of this slab with Cl, CO and an adatom, a finer k-mesh than the energies' moved an energy of adsorption by up to 0.03 eV (1.5%), a wider cell (where the site was the same) by 0.02 eV (0.8%), and more held layers by 0.02 eV (0.9%), where the percentages are of those energies' mean size. ", "method": "Plane-wave PAW DFT in our DFT code. rev-vdW-DF2 made the structures and vibrations, from starts that learned potentials proposed, and r²SCAN+rVV10, optB88-vdW and RPBE are single points on those structures. optB88-vdW is close kin to rev-vdW-DF2, so their agreement shows little, and RPBE has no dispersion, so it binds large fragments too weakly. A star marks what is adsorbed. Each fragment is alone in its cell on a clean face, where a film that grows is crowded and rough. Energies are electronic, with no zero-point energy unless they say so. The slab is Mo100, with its lowest 50 atoms held, in a cell of 1.75 nm² by 25 Å, with a dipole correction. Its k-mesh is 2×2 shifted for structures and 3×3 for energies, which are extrapolated from a Gaussian smearing of 0.2 eV. Each energy had a search for lower electronic states. rev-vdW-DF2's also tested for a magnet, and the other methods have spin only where it found one. Reactants and products are each at their lowest found, and apart, from runs that aren't among those timed here. For a metal complex that any cycle doses, a whole silane, H2, O2, O3 and N2O, that is only among the forms in which it lands from the gas.", "search": "The learned potential PET-MAD began 36 scans and 80 guesses with the bonds half made, and refined the lowest.", "known_errors": ["Against 9 binding energies of H, O and small molecules on Ru, Rh and Ir, derived from measurements, the mean absolute error was 0.33 eV (29% of the mean size) in rev-vdW-DF2, 0.49 (43%) in r²SCAN+rVV10, 0.33 (29%) in optB88-vdW and 0.29 (25%) in RPBE. In rev-vdW-DF2, all of them were too strong. RPBE's error is mostly that of NH₃ and two alkanes, which it binds too weakly or not at all. In rev-vdW-DF2, 7 differences between them of over 0.2 eV (0.61 on average) were 25% off, and 100% had the right sign. So rev-vdW-DF2 missed our pass mark (0.2 eV and 25%, with differences under 50% off and 85% right in sign). Trends between faces are barely tested. No measured case had a halogen, a precursor or a large ligand, or was on Mo or a compound.", "In all 26 whole reactions that were checked against tabulated enthalpies (of metal halides, carbonyls and RuO₄), all four methods put the way from the gaseous precursor to the film too far uphill, by a mean 1.6 to 1.9 eV a molecule (47% to 57% of the mean size). Their spread doesn't show this error, and how it's shared among the steps is unknown.", "A random 162 steps were searched again on PET-MAD alone, about three times as hard and from another seed. In rev-vdW-DF2 its top was over 0.1 eV lower (about 14% of a typical barrier) in 24, and that much higher in 11. Only 10 of the lower ones were converged saddles that lead to the products, and those were at most 0.5 eV lower.", "As a test of the program alone, VASP made r²SCAN+rVV10 single points on the same structures for 1099 steps of smaller fragments without spin. Its barriers differed from our DFT code's by a mean 0.004 eV (0.6% of their mean size), and by at most 0.03."], "outcome": "Its barrier is unknown, which doesn't show that the step is slow. The search with the potential found no path from these reactants to these products.", "reaction_energy_eV": {"rev-vdW-DF2": 0.78, "r²SCAN+rVV10": 0.85, "optB88-vdW": 0.76, "RPBE": 0.97, "range": "0.21 eV, 25% of their mean size (0.09 eV without RPBE)", "signs": "agree"}, "notes": ["Whatever has over nine atoms other than H is in a wider cell than the rest. Each energy is taken against its own cell's clean slab."], "doubts": ["Some of these results are doubtful; see the notes after them."], "notes_on_the_results": {"doubts": ["MoH2(EtCp)2* has a ring that lies on the slab, and holds its Mo by only one carbon, so it's well on the way to splitting.", "MoH(EtCp)2* has a ring that lies on the slab, and holds its Mo by only one carbon, so it's well on the way to splitting."]}, "run_times": ["a search for a fragment's poses with the learned potential PET-MAD (135 atoms): 2,221 s on 16 vCPUs (Intel Xeon).", "a search for a step's saddles with the learned potential PET-MAD (136 atoms): 3,853 s on 16 vCPUs (Intel Xeon)."]}